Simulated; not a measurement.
{"formula": "CaCu3MnRu3O12", "space_group": "R-3", "property": "magnetocrystalline anisotropy and orbital moments", "method": {"name": "r²SCAN with spin–orbit coupling, by second variation with a local stand-in for r²SCAN's exchange–correlation kernel in the spins' response", "program": "dft", "known_error": "On 20 ferromagnetic metals in our tests, given their measured structures and orders, it had the measured easy direction for 15 and the anisotropy constant within a factor of two for 10, but another order can reverse its sign."}, "notes": ["These values belong to the calculated collinear order, which may well not be the real one, and another order would have others.", "The finest k-mesh has 1,728 points, with 118 empty bands and a smearing of 0.1 eV.", "In the calculated order, spins are opposed in all of the Cu–Ru pairs at 3.21 Å and in none of the Cu–Cu pairs at 3.71 Å. The real crystal's pattern can be another.", "An element's sites are numbered as they come in the structure.", "The remaining notes are on the crystal's structure and ground state.", "r²SCAN+U can choose the wrong magnetic order, or give one to a crystal that really has none."], "caution": "The crystal's structure or ground state is in some doubt; see the notes after the results.", "structure": {"cell": {"a": 10.486, "c": 6.442}, "sites": [["Ca", "3a", 0, 0, 0], ["Cu", "9e", 0.5, 0, 0], ["Mn", "3b", 0, 0, 0.5], ["Ru", "9d", 0.5, 0, 0.5], ["O", "18f", 0.0165, 0.1643, 0.6818], ["O", "18f", 0.0442, 0.2611, 0.0874]], "relaxed_in": "r²SCAN+U (U = 3 eV on Cu and 1.7 eV on Mn)", "starting_structure": "a calculated one from the Materials Project"}, "values": {"anisotropy_constant_MJ_per_m3": null}, "ground_state": {"method": "r²SCAN+U", "program": "dft", "energy_above_hull_meV_per_atom": 17, "magnetic_order": "ferrimagnetic", "kind_of_order_is_decided_in_this_method": false}, "notes_on_the_results": {"notes": ["None of the figures below is given as a value, since it is an oxide or a halide that comes out as a metal, which is often false and then spoils the anisotropy.", "Spin–orbit coupling is added to the collinear state by second variation. In r²SCAN the spin moments within atomic spheres are Cu 0.47, Mn 3.32, Ru −1.05, O1 −0.06, O2 −0.08 μB. This calculation leaves out the U, so its moments and gap differ from the ground state's. The magnetic atoms are taken to be those of Cu, Mn and Ru.", "The spins come out lying in the plane at right angles to c. Along c they cost 0.151 meV per magnetic atom more, so K = −0.83 MJ/m³, to within about 0.01 from the k-points and their smearing.", "Orbital moments within atomic spheres, in second variation, with the spins along c and then along a, and positive where parallel to the atom's spin: Cu 0.028 and 0.029; Mn −0.007 and −0.007; Ru 0.028 and 0.040; O1 0.003 and 0.003; O2 0.006 and 0.004 μB.", "The remaining notes are on the crystal's structure and ground state.", "The crystal comes out as a metal with its U, which suits insulators: a U favours moments, and an order of charges or orbitals that would open a gap can be missed.", "The ground state leaves out spin–orbit coupling, which is strong on Ru, and can change or remove the moments, and with them the order and any gap."]}, "run_times": {"this_property": ["r²SCAN single point with force-theorem magnetic anisotropy, 2 runs (20 atoms, 6×6×6 k-mesh, spin-polarised): 83 s and 2.6 min (12×12×12 k-mesh for the non-self-consistent bands) on 16 vCPUs.", "pymatgen, Ewald sums of magnetic dipoles: 2 s on 4 vCPUs (AMD EPYC).", "Together these used 64 vCPU-minutes."]}}